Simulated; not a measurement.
{"formula": "FeRh2Pt", "space_group": "P4/mmm", "property": "magnetocrystalline anisotropy and orbital moments", "method": {"name": "r²SCAN with spin–orbit coupling, in the projected form, by second variation, summed by tetrahedra", "program": "dft", "known_error": "On 20 ferromagnetic metals in our tests, given their measured structures and orders, it had the measured easy direction for 16 and the anisotropy constant within a factor of two for 10, but another order can reverse its sign. r²SCAN has no unique form for spins that can tilt. On 60 random magnets with small cells, in the DFT code but with smearing, older PAW data and coarser k-meshes, the spin–orbit part in its multicollinear form, which we trust less, differed from the projected form's by a median of 21%, and had the other sign for 6. In the projected form, second variation came within 10% of self-consistent runs for 56 of the 58 of those that had both."}, "notes": ["The anisotropy field is 2K/M, the magnetic hardness is √(K/μ₀M²), and the bound on the energy product is for a coercivity as large as that field.", "With so heavy an element, second variation can be a third off a self-consistent result.", "The anisotropy is for 0 K, and includes the dipolar energy. We haven't tested the orbital moments against measurements.", "The remaining notes are on the crystal's structure and ground state.", "r²SCAN can give a metal moments that are too large, or that the real one lacks, and can choose the wrong order."], "values": {"anisotropy_constant_MJ_per_m3": 0.59, "anisotropy_energy_meV_per_magnetic_atom": 0.21, "easy_axis": "c", "direction_is_clear_of_the_k_point_error": true, "anisotropy_field_T": 1.7, "magnetic_hardness_parameter": 0.96, "bound_on_the_energy_product_kJ_per_m3": 160, "spin_magnetisation_T": 0.9, "orbital_moments_μB": {"spins along c": {"Fe": 0.065, "Rh": 0.033, "Pt": 0.02}, "spins along a": {"Fe": 0.061, "Rh": 0.035, "Pt": 0.011}}}, "structure": {"cell": {"a": 3.827, "c": 3.786}, "sites": [["Fe", "1a", 0, 0, 0], ["Rh", "2e", 0, 0.5, 0.5], ["Pt", "1c", 0.5, 0.5, 0]], "relaxed_in": "r²SCAN", "starting_structure": "a calculated one from the Alexandria database"}, "ground_state": {"method": "r²SCAN", "program": "dft", "energy_above_hull_meV_per_atom": 0, "magnetic_order": "ferromagnetic"}, "notes_on_the_results": {"notes": ["Spin–orbit coupling is added to the collinear state by second variation. In r²SCAN the spin moments within atomic spheres are Fe 3.45, Rh 0.41, Pt 0.19 μB. The magnetic atoms are taken to be those of Fe.", "The easy axis is c. Spins at right angles to it, along a, cost 0.205 meV per magnetic atom more, so K = 0.59 MJ/m³, to within about 0.12 from the k-points and how they are summed.", "In meV per magnetic atom, the energy along a less that along c is made of +0.144 from spin–orbit coupling in second variation with smearing, +0.053 from removing the smearing and +0.009 from the dipolar fields between the atoms (without a sample's shape). Half the change in each element's spin–orbit energy is Fe +0.096, Rh +0.160, Pt −0.193. That splits what two elements cause together equally between them, and would add up to the first part if second order were exact. Here the shares add up to +0.064, which is far from it, so they are at best a rough guide to which element causes the anisotropy.", "Orbital moments are means over a site's atoms, projected on orthogonalised (Löwdin) atomic orbitals, in second variation, and positive where parallel to the atom's spin.", "The dipolar part is summed over the spin density of the run without spin–orbit coupling. It leaves out each atom's field on itself, taking an atom to be all the points that lie nearest to it.", "In its projected form, r²SCAN sees the spin density only along the direction that is being tested, so a tilt of the spins away from that direction has no exchange field.", "By the DFT code's own check, second variation's spin–orbit part may be off even in sign, through terms of higher order in the coupling or too coarse a k-mesh.", "The finest k-mesh has 18,522 points. The directions' energies are summed on it by tetrahedra, which have no smearing but converge more slowly with the k-mesh. The density, the spin and orbital moments and the elements' shares have a Gaussian smearing of 0.1 eV. The PAW data and the cutoff, of 627 eV, are the defaults of the DFT code."]}, "run_times": {"this_property": ["r²SCAN single point (4 atoms, 686 k-points, spin-polarised): 19 s on 4 vCPUs (Intel Xeon).", "NumPy and SciPy, dipolar sum over the spin density: 2 s on 4 vCPUs (Intel Xeon).", "r²SCAN single point with force-theorem magnetic anisotropy, continued from the converged state, 2 runs (4 atoms, 686 k-points, spin-polarised): 2.5 min (5,488-point k-mesh for the non-self-consistent bands) and 5.0 min (18,522-point k-mesh for the non-self-consistent bands) on 4 vCPUs (Intel Xeon).", "Together these used 31 vCPU-minutes."]}}